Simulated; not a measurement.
{"formula": "PdPb2", "space_group": "I4/mcm", "property": "surface energy and work function", "of": {"face": "(1 1 0)", "terminations": ["2 Pb, with Pb at 1.60 Å beneath it as cut", "Pb, with 2 Pd at 0.85 Å beneath it as cut"]}, "method": {"name": "r²SCAN on a slab", "program": "dft", "known_error": "In our r²SCAN tests, work functions were 0.2 eV too low on average and up to 0.7 (37 faces of 16 crystals), and five elements' mean surface energies within 21% of measurement; compounds' are untested."}, "notes": ["The surface stress is rough: in our test on one face of a metal, it went from 0.8 to 1.9 N/m with the mesh and the thickness.", "The cut breaks 31.1 Pb–Pb (3.21 to 3.72 Å) and 13.8 Pd–Pb (2.98 Å) bonds per nm², for the two new faces together.", "The slab's two sides differ, so its energy and stress are their means, and any pair of numbers is in the order of the terminations.", "The slab is bare and stoichiometric. A learned potential (PET-OMat) chose its cut and starting positions, from which r²SCAN relaxed it, with its middle held. A reconstruction may have been missed, and no other thickness was tried.", "The values leave out spin–orbit coupling."], "values": {"mean_surface_energy_J_per_m2": 0.49, "work_function_eV": [3.92, 3.96], "mean_tensile_surface_stress_averaged_over_directions_N_per_m": 1.0, "outer_atoms_move_out_from_slab_middle_A": [{"Pb": -0.14}, {"Pb": -0.09}]}, "structure": {"cell": {"a": 6.928, "c": 5.908}, "sites": [["Pd", "4a", 0, 0, 0.25], ["Pb", "8h", 0.1637, 0.6637, 0]], "relaxed_in": "r²SCAN", "starting_structure": "a measured one from the Crystallography Open Database", "slab": {"atoms": 18, "thickness_A": 14.7, "surface_cell": {"a": 5.72, "b": 5.72, "gamma": 117.8}}}, "ground_state": {"method": "r²SCAN", "program": "dft", "energy_above_hull_meV_per_atom": 0, "magnetic_order": "none"}, "notes_on_the_results": {"notes": ["Another cut of this face gives 0.46 J/m²."]}, "run_times": {"this_property": ["The learned potential PET-OMat, first guess at the structure, which DFT may not use (6 atoms): 12 s on 4 vCPUs (AMD EPYC).", "The learned potential PET-OMat, screening and relaxations of candidate slabs, 3 runs (at most 112 atoms): from 32 s (1 face) to 2.8 min (13 faces) on 16 vCPUs, summing to 4.2 min.", "r²SCAN relaxation in a fixed cell, 4 runs (cell with vacuum): from 31 s (18 atoms, 49 k-points, 5 steps) to 86 s (36 atoms, 28 k-points, 5 steps) on 16 vCPUs (AMD EPYC), summing to 3.5 min.", "r²SCAN single point, 5 runs: from 31 s (18 atoms, 100 k-points, cell with vacuum) to 1.9 min (36 atoms, 60 k-points, cell with vacuum) on 16 vCPUs (AMD EPYC), summing to 5.3 min.", "r²SCAN single point, 3 runs (6 atoms): from 53 s (1,400 k-points) to 91 s (1,440 k-points) on 4 vCPUs (AMD EPYC), summing to 3.3 min.", "Together these used 3.7 vCPU-hours.", "These runs were for 4 cuts of its faces together."]}}